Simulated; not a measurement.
{"formula": "Ba2HgSbP", "space_group": "P2_1/m", "property": "electric field gradients and quadrupole couplings", "method": {"name": "r²SCAN+rVV10", "program": "dft", "known_error": "These runs use's own PAW data, which differ from the ground state's."}, "notes": ["The gradients are for atoms at rest. Vzz is the tensor's principal value of largest size. A coupling is the size of eQVzz/h, for the isotope's tabulated quadrupole moment Q (Stone, IAEA, INDC(NDS)-0833, 2021). A site's number counts its element's sites in the structure's order.", "Spin–orbit coupling is left out, which can move the gradients at and beside Hg and Sb. In our tests it moved some heavy elements' by next to nothing, and Bi's in Bi₂Se₃ by over half.", "We haven't compared a gradient at Hg with measurement, so the known error doesn't cover it."], "caution": "The crystal's structure or ground state is in some doubt; see the notes after the results.", "structure": {"cell": {"a": 7.942, "b": 4.709, "c": 9.798, "beta": 106.19}, "sites": [["Ba", "2e", 0.1886, 0.25, 0.3957], ["Ba", "2e", 0.2311, 0.25, 0.9714], ["Hg", "2e", 0.5169, 0.25, 0.7357], ["Sb", "2e", 0.6921, 0.25, 0.303], ["P", "2e", 0.8397, 0.25, 0.8256]], "relaxed_in": "r²SCAN+rVV10", "starting_structure": "a calculated one from the Alexandria database"}, "values": {"sites": {"Ba1": {"Vzz_1e21_V_per_m2": 12.5, "asymmetry": 0.12, "isotope": "137Ba", "quadrupole_coupling_size_MHz": 71.4, "highest_NQR_line_MHz": 35.8}, "Ba2": {"Vzz_1e21_V_per_m2": 5.92, "asymmetry": 0.08, "isotope": "137Ba", "quadrupole_coupling_size_MHz": 33.8, "highest_NQR_line_MHz": 16.9}, "Hg": {"Vzz_1e21_V_per_m2": 55.8, "asymmetry": 0.46, "Vzz_axis": "along c", "isotope": "201Hg", "quadrupole_coupling_size_MHz": 522, "highest_NQR_line_MHz": 270}, "Sb": {"Vzz_1e21_V_per_m2": -19.5, "asymmetry": 0.73, "isotope": "121Sb", "quadrupole_coupling_size_MHz": 256, "highest_NQR_line_MHz": 70.9}, "P": {"Vzz_1e21_V_per_m2": 7.55, "asymmetry": 0.39}}}, "ground_state": {"method": "r²SCAN+rVV10", "program": "dft", "energy_above_hull_meV_per_atom": 12, "magnetic_order": "none"}, "notes_on_the_results": {"notes": ["The remaining notes are on the crystal's structure and ground state.", "In r²SCAN+rVV10, a gap as narrow as this crystal's is often half the real one, or less."]}, "run_times": {"this_property": ["r²SCAN+rVV10 single point with electric field gradients (10 atoms, 120 k-points): 44 s on 4 vCPUs (Intel Xeon)."]}}